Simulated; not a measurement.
{"formula": "BaAlSbS4", "space_group": "P2_1/m", "property": "electric field gradients and quadrupole couplings", "method": {"name": "r²SCAN+rVV10", "program": "dft", "known_error": "In our tests on 74 crystals, 83 quadrupole couplings of various elements lay typically 10% from the measured ones, and within 25% four times in five, though small ones can be far off."}, "notes": ["The gradients are for atoms at rest. Vzz is the tensor's principal value of largest size. A coupling is the size of eQVzz/h, for the isotope's tabulated quadrupole moment Q (Stone, IAEA, INDC(NDS)-0833, 2021). A site's number counts its element's sites in the structure's order.", "Spin–orbit coupling is left out, which can move the gradients at and beside Sb. In our tests it moved some heavy elements' by next to nothing, and Bi's in Bi₂Se₃ by over half.", "The remaining notes are on the crystal's structure and ground state.", "The gap in r²SCAN+rVV10 is typically 20 to 30% too narrow, by our tests."], "caution": "Some of these results are doubtful; see the notes after them.", "values": {"sites": {"Ba": {"Vzz_1e21_V_per_m2": -5.37, "asymmetry": 0.99, "isotope": "137Ba", "quadrupole_coupling_size_MHz": 30.6, "highest_NQR_line_MHz": 17.6}, "Al": {"Vzz_1e21_V_per_m2": -1.65, "asymmetry": 0.22, "isotope": "27Al", "quadrupole_coupling_size_MHz": 5.86, "highest_NQR_line_MHz": 1.74}, "Sb": {"Vzz_1e21_V_per_m2": -21.5, "asymmetry": 0.32, "Vzz_axis": "along c", "isotope": "121Sb", "quadrupole_coupling_size_MHz": 283, "highest_NQR_line_MHz": 83.2}, "S1": {"Vzz_1e21_V_per_m2": 4.15, "asymmetry": 0.07, "isotope": "33S", "quadrupole_coupling_size_MHz": 6.97, "highest_NQR_line_MHz": 3.49}, "S2": {"Vzz_1e21_V_per_m2": 10.9, "asymmetry": 0.82, "isotope": "33S", "quadrupole_coupling_size_MHz": 18.3, "highest_NQR_line_MHz": 10.1}, "S3": {"Vzz_1e21_V_per_m2": 11.0, "asymmetry": 0.53, "isotope": "33S", "quadrupole_coupling_size_MHz": 18.5, "highest_NQR_line_MHz": 9.68}}}, "structure": {"cell": {"a": 6.981, "b": 6.728, "c": 8.405, "beta": 108.27}, "sites": [["Ba", "2e", 0.2354, 0.25, 0.4612], ["Al", "2e", 0.7588, 0.25, 0.8156], ["Sb", "2e", 0.2771, 0.25, 0.0089], ["S", "2e", 0.8927, 0.25, 0.6135], ["S", "2e", 0.9591, 0.25, 0.0852], ["S", "4f", 0.4613, 0.0057, 0.2238]], "relaxed_in": "r²SCAN+rVV10", "starting_structure": "a calculated one from the Alexandria database"}, "ground_state": {"method": "r²SCAN+rVV10", "program": "dft", "energy_above_hull_meV_per_atom": 84, "magnetic_order": "none"}, "notes_on_the_results": {"notes": ["By Löwdin's projections, Sb's p orbital along the axis of Vzz holds 0.92 electrons, and the two across it 0.69 each on average. These counts move charge from anions to cations, so they compare only between sites with like neighbours, and to about 0.03 electron. In our tests such counts followed large changes of a gradient, but not always those of about 10%.", "Where the asymmetry is near 1, Vzz's sign and axis say little."]}, "run_times": {"this_property": ["r²SCAN+rVV10 single point with electric field gradients (14 atoms, 96 k-points): 7 s on 16 vCPUs (AMD EPYC).", "r²SCAN+rVV10 single point (14 atoms, 96 k-points): 12 s on 16 vCPUs (AMD EPYC).", "Together these used 5.1 vCPU-minutes."]}}